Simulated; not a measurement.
{"formula": "Rb2NaFeF6", "space_group": "Fm-3m", "property": "magnetocrystalline anisotropy and orbital moments", "method": {"name": "r²SCAN with spin–orbit coupling, in the projected form, by second variation", "program": "dft", "known_error": "On insulators with first-row d³ or high-spin d⁵ ions in our tests, it missed the measured anisotropy by up to 0.35 meV per magnetic atom. On eight of those in the DFT code, second variation missed by up to 0.13 meV, which was half of that crystal's measured value, and gave the wrong sign for one with a tiny anisotropy. r²SCAN has no unique form for spins that can tilt. On 60 random magnets with small cells, in the DFT code but with older PAW data and coarser k-meshes, the spin–orbit part in its multicollinear form, which we trust less, differed from the projected form's by a median of 21%, and had the other sign for 6. In the projected form, second variation came within 10% of self-consistent runs for 56 of the 58 of those that had both."}, "notes": ["These values belong to the calculated collinear order, which may well not be the real one, and another order would have others.", "The anisotropy is for 0 K, and includes the dipolar energy. We haven't tested the orbital moments against measurements.", "The remaining notes are on the crystal's structure and ground state.", "In our tests on five chlorides and bromides, the gap in r²SCAN with a U was up to 1.5 eV too narrow. We have tested no fluoride, whose gap may be several eV too narrow.", "r²SCAN+U can choose the wrong magnetic order, or give one to a crystal that really has none."], "caution": "Some of these results are doubtful; see the notes after them.", "structure": {"cell": {"a": 8.444}, "sites": [["Rb", "8c", 0.25, 0.25, 0.25], ["Na", "4a", 0, 0, 0], ["Fe", "4b", 0.5, 0.5, 0.5], ["F", "24e", 0.2694, 0, 0]], "relaxed_in": "r²SCAN+U (U = 2.5 eV on Fe)", "starting_structure": "a measured one from the Crystallography Open Database"}, "values": {"anisotropy_constant_MJ_per_m3": -0.032, "anisotropy_energy_meV_per_magnetic_atom": -0.03, "easy_plane_at_right_angles_to": "c", "direction_is_clear_of_the_known_error": false, "orbital_moments_μB": {"spins along c": {"Fe": 0.012}, "spins along a": {"Fe": 0.012}}}, "ground_state": {"method": "r²SCAN+U", "program": "dft", "energy_above_hull_meV_per_atom": 0, "magnetic_order": "antiferromagnetic"}, "notes_on_the_results": {"notes": ["In the calculated order, spins are opposed in 2/3 of the Fe–Fe pairs at 5.97 Å and in none at 8.44 Å. The real crystal's pattern can be another.", "Spin–orbit coupling is added to the collinear state by second variation. In r²SCAN the spin moments within atomic spheres are Fe ±4.03, F ±0.10 μB. This calculation leaves out the U, so its moments and gap differ from the ground state's. Without spin–orbit coupling, and on a rough k-mesh, the gap is about 2.8 eV.", "The spins come out lying in the plane at right angles to c. Along c they cost 0.0301 meV per magnetic atom more, so K = −0.0320 MJ/m³. K is less than semilocal functionals usually miss by in an insulator, so which direction is easier isn't settled. The order has less symmetry than the crystal, and this is for the domain whose spins are reversed by the shortest step along [011] and kept by that along [110].", "In meV per magnetic atom, the energy along a less that along c is made of −0.0007 from spin–orbit coupling in second variation and −0.0294 from the dipolar fields between the atoms (without a sample's shape). Half the change in each element's spin–orbit energy is Rb +0.0000, Na +0.0000, Fe −0.0007, F +0.0001. That splits what two elements cause together equally between them, and would add up to the first part if second order were exact.", "Orbital moments are means over a site's atoms, projected on orthogonalised (Löwdin) atomic orbitals, in second variation, and positive where parallel to the atom's spin.", "The dipolar part is summed over the spin density of the run without spin–orbit coupling. It leaves out each atom's field on itself, taking an atom to be all the points that lie nearest to it.", "In its projected form, r²SCAN sees the spin density only along the direction that is being tested, so a tilt of the spins away from that direction has no exchange field.", "The finest k-mesh has 256 points, with a smearing of 0.05 eV. The directions are compared by their free energies at that smearing. The PAW data and the cutoff, of 627 eV, are the defaults of the DFT code."]}, "run_times": {"this_property": ["r²SCAN single point (20 atoms, 32 k-points, spin-polarised): 17 s on 4 vCPUs (Intel Xeon).", "NumPy and SciPy, dipolar sum over the spin density: 16 s on 4 vCPUs (Intel Xeon).", "r²SCAN single point with force-theorem magnetic anisotropy, continued from the converged state, 2 runs (20 atoms, 32 k-points, spin-polarised): 61 s and 2.4 min (256-point k-mesh for the non-self-consistent bands) on 4 vCPUs (Intel Xeon).", "Together these used 16 vCPU-minutes."]}}